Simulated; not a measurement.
{"formula": "Sc3CoIr2", "space_group": "P-3m1", "property": "electric field gradients and quadrupole couplings", "method": {"name": "r²SCAN", "program": "dft", "known_error": "These runs use the DFT code's usual PAW data, as the ground state did."}, "notes": ["The gradients are for atoms at rest. Vzz is the tensor's principal value of largest size. A coupling is the size of eQVzz/h, for the isotope's tabulated quadrupole moment Q (Stone, IAEA, INDC(NDS)-0833, 2021). A site's number counts its element's sites in the structure's order.", "Spin–orbit coupling is left out, which can move the gradients at and beside Ir. In our tests it moved some heavy elements' by next to nothing, and Bi's in Bi₂Se₃ by over half.", "The gradients are those of the magnetic state, whose order, uneven filling of the orbitals or slight distortion can give a site a gradient or an asymmetry that the structure's symmetry forbids. Where it makes a site's atoms differ, the largest is given. An NQR line leaves out the hyperfine field of that order, which would split it.", "The remaining notes are on the crystal's structure and ground state.", "r²SCAN can give a metal moments that are too large, or that the real one lacks, and can choose the wrong order."], "caution": "Some of these results are doubtful; see the notes after them.", "values": {"sites": {"Sc1": {"Vzz_1e21_V_per_m2": -0.74, "asymmetry": 0.33, "isotope": "45Sc", "quadrupole_coupling_size_MHz": 3.92, "highest_NQR_line_MHz": 0.832}, "Sc2": {"Vzz_1e21_V_per_m2": 0.3, "asymmetry": 0.89, "isotope": "45Sc", "quadrupole_coupling_size_MHz": 1.62, "highest_NQR_line_MHz": 0.317}, "Sc3": {"Vzz_1e21_V_per_m2": 0.92, "asymmetry": 0.13, "isotope": "45Sc", "quadrupole_coupling_size_MHz": 4.89, "highest_NQR_line_MHz": 1.04}, "Co": {"Vzz_1e21_V_per_m2": -0.55, "asymmetry": 0.14, "isotope": "59Co", "quadrupole_coupling_size_MHz": 5.59, "highest_NQR_line_MHz": 1.19}, "Ir1": {"Vzz_1e21_V_per_m2": -2.83, "asymmetry": 0.52, "Vzz_axis": "at 62° to its shortest bond (to Sc)", "isotope": "191Ir", "quadrupole_coupling_size_MHz": 55.9, "highest_NQR_line_MHz": 29.2}, "Ir2": {"Vzz_1e21_V_per_m2": -2.15, "asymmetry": 0.17, "Vzz_axis": "at 57° to its shortest bond (to Sc)", "isotope": "191Ir", "quadrupole_coupling_size_MHz": 42.3, "highest_NQR_line_MHz": 21.3}, "Ir3": {"Vzz_1e21_V_per_m2": -2.31, "asymmetry": 0.08, "Vzz_axis": "at 32° to its shortest bond (to Sc)", "isotope": "191Ir", "quadrupole_coupling_size_MHz": 45.6, "highest_NQR_line_MHz": 22.8}}}, "structure": {"cell": {"a": 4.519, "c": 11.074}, "sites": [["Sc", "2c", 0, 0, 0.2479], ["Sc", "2d", "1/3", "2/3", 0.0828], ["Sc", "2d", "1/3", "2/3", 0.585], ["Co", "2d", "1/3", "2/3", 0.8329], ["Ir", "1a", 0, 0, 0], ["Ir", "1b", 0, 0, 0.5], ["Ir", "2d", "1/3", "2/3", 0.3314]], "relaxed_in": "r²SCAN", "starting_structure": "a guess, made by putting other elements into another crystal's structure, and relaxing or resizing it with learned potentials"}, "ground_state": {"method": "r²SCAN", "program": "dft", "energy_above_hull_meV_per_atom": 0, "magnetic_order": "antiferromagnetic"}, "notes_on_the_results": {"notes": ["At Ir1, a coarser mesh of k-points changes the gradient by 8%.", "By Löwdin's projections in the DFT code, Ir1's d orbitals hold 8.15 electrons, and dxy + dx²−y² − (dxz + dyz)/2 − dz² is 0.00, with z along the axis of Vzz; Ir2's d orbitals hold 8.16 electrons, and dxy + dx²−y² − (dxz + dyz)/2 − dz² is 0.00, with z along the axis of Vzz; Ir3's d orbitals hold 8.14 electrons, and dxy + dx²−y² − (dxz + dyz)/2 − dz² is 0.00, with z along the axis of Vzz. These counts move charge from anions to cations, so they compare only between sites with like neighbours, and to about 0.03 electron. A positive imbalance makes Vzz more positive, but uneven p orbitals, which aren't counted, often outweigh it.", "The gradient at Ir1, Ir2 and Ir3 is less sure than the known error says.", "At Sc1, Sc2, Sc3 and Co, a coarser mesh of k-points may change the gradient by up to a quarter, or by 0.04 × 10²¹ V/m² where it is small.", "Where the asymmetry is near 1, Vzz's sign and axis say little."]}, "run_times": {"this_property": ["r²SCAN single point with electric field gradients (24 atoms, 448 k-points, spin-polarised): 5.2 min on 16 vCPUs (Intel Xeon).", "r²SCAN single point with electric field gradients on a coarser k-mesh as a check (24 atoms, 240 k-points, spin-polarised): 3.0 min on 16 vCPUs (Intel Xeon).", "r²SCAN single point (24 atoms, 288 k-points, spin-polarised): 2.4 min on 16 vCPUs (AMD EPYC).", "Together these used 2.8 vCPU-hours."]}}